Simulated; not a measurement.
{"step": "Ti(CH2)Cl3* → TiCl3* + CH2*", "face": "Al₃Ti(110)", "about": "Part of a network of reactions for the thermal atomic layer deposition of Al3Ti on itself. The slab was cut from the crystal at rev-vdW-DF2's lattice (a = 3.833, c = 8.610 Å), and is 8.1 Å thick, with its lowest 57% of atoms held and Al outermost. In rev-vdW-DF2 it had the lowest surface energy of 23 endings of 9 low-index faces that aren't polar, each in its smallest cell, at chemical potentials midway between those of the film's equilibria with its two neighbouring solids. In rev-vdW-DF2's tests of this slab with Cl, CO and an adatom, a finer k-mesh than the energies' moved an energy of adsorption by up to 0.03 eV (1.9%), a wider cell (where the site was the same) by 0.007 eV (0.5%), and more held layers by 0.07 eV (4.5%), where the percentages are of those energies' mean size.", "method": "Plane-wave PAW DFT in our DFT code. rev-vdW-DF2 made the structures and vibrations, from starts that learned potentials proposed, and r²SCAN+rVV10, optB88-vdW and RPBE are single points on those structures. optB88-vdW is close kin to rev-vdW-DF2, so their agreement shows little, and RPBE has no dispersion, so it binds large fragments too weakly. A star marks what is adsorbed. Each fragment is alone in its cell on a clean face, where a film that grows is crowded and rough. Energies are electronic, with no zero-point energy unless they say so. The slab is Al66Ti18, with its lowest 48 atoms held, in a cell of 1.40 nm² by 25 Å, with a dipole correction. Its k-mesh is 2×2 shifted for structures and 3×3 shifted for energies, which are extrapolated from a Gaussian smearing of 0.2 eV. Each energy had a search for lower electronic states. rev-vdW-DF2's also tested for a magnet, and the other methods have spin only where it found one. Wavenumbers are with the slab held still, so by the reduced mass the stretch of a bond to one of its atoms is too low, by up to about half where that atom is much the lighter. Reactants and products are each at their lowest found, and apart, from runs that aren't among those timed here. Atoms count as bonded within 1.22 times the sum of their covalent radii plus 0.1 Å, and hollows of different stacking aren't told apart.", "search": "The learned potential PET-MAD began 18 scans and 40 guesses with the bonds half made, and refined the lowest, which it also tried at 24 other places. Another learned potential climbed from 32 copies of the lowest tops. DFT tried 3 of the lowest paths, and a lower one may exist. Moves between sites and conformers are taken to be faster than the step. One calculator jumped between all these structures, which is the likely cause of any warning on its trajectory's energy.", "known_errors": ["Against 15 barriers of small molecules on Ru, Rh, Ir and NiAl, derived from measurements (three are those of functionals that match molecular beams, one of them RPBE), the mean absolute error was 0.41 eV (46% of the mean size) in rev-vdW-DF2, 0.50 (55%) in r²SCAN+rVV10, 0.35 (39%) in optB88-vdW and 0.16 (18%) in RPBE. On average rev-vdW-DF2 put the 7 from the gas 0.56 eV (77%) too low, the 5 splittings on the surface 0.29 eV (31%) too low and the 3 recombinations 0.28 eV (22%) too high. In rev-vdW-DF2, 29 differences between them of over 0.2 eV (0.87 on average) were 58% off, and 86% had the right sign. So rev-vdW-DF2 missed our pass mark (0.2 eV and 25%, with differences under 50% off and 85% right in sign). RPBE met it. Trends between faces are barely tested. No measured case had a halogen, a precursor or a large ligand, or was on Mo or a silicide.", "In all 26 whole reactions that were checked against tabulated enthalpies (of metal halides, carbonyls and RuO₄), all four methods put the way from the gaseous precursor to the film too far uphill, by a mean 1.6 to 1.9 eV a molecule (47% to 57% of the mean size). Their spread doesn't show this error, and how it's shared among the steps is unknown.", "A random 162 steps were searched again on PET-MAD alone, about three times as hard and from another seed. In rev-vdW-DF2 its top was over 0.1 eV lower (about 14% of a typical barrier) in 24, and that much higher in 11. Only 10 of the lower ones were converged saddles that lead to the products, and those were at most 0.5 eV lower.", "As a test of the program alone, VASP made r²SCAN+rVV10 single points on the same structures for 1099 steps of smaller fragments without spin. Its barriers differed from our DFT code's by a mean 0.004 eV (0.6% of their mean size), and by at most 0.03."], "outcome": "The top is a saddle that was converged on DFT's forces, with a negative curvature along its mode. DFT relaxations from its two sides gave the structures before and after it. Those could stop at 0.05 eV/Å, so either may be a shelf and no true minimum.", "reaction_energy_eV": {"rev-vdW-DF2": 0.08, "r²SCAN+rVV10": 0.0, "optB88-vdW": 0.07, "RPBE": 0.06, "range": "0.08 eV, of values near zero (0.08 eV without RPBE)", "signs": "too near zero to tell"}, "in_rev-vdW-DF2": {"apart": {"Ti(CH2)Cl3*": "Ti to 4 Al and 1 Ti; C to 2 Al; Cl to 1 Al (×3)", "TiCl3*": "Ti to 4 Al and 1 Ti; Cl to 1 Al (×3)", "CH2*": "C to 2 Al and 1 Ti"}, "along_the_path": {"before": {"eV_against_the_top_on_the_structures_mesh": -0.44, "parting_Ti1–C2_Å": 2.38, "bonded": "Ti to 5 Al; C to 2 Al and 1 Ti; H to 1 Ti; Cl to 1 Al (×3)"}, "top": {"eV_against_the_top_on_the_structures_mesh": 0.0, "parting_Ti1–C2_Å": 4.3, "bonded": "Ti to 4 Al and 1 Ti; C to 2 Al and 1 Ti; Cl to 1 Al (×2)"}, "after": {"eV_against_the_top_on_the_structures_mesh": -0.6, "parting_Ti1–C2_Å": 5.61, "bonded": "Ti to 4 Al and 1 Ti; C to 2 Al and 1 Ti; Cl to 1 Al (×3)"}}, "at_the_top": {"bonds_to_the_slab_Å": {"Ti1–Al(s)": [2.63, 2.92, 2.96, 3.28], "Ti1–Ti(s)": [3.22], "C2–Al(s)": [1.96, 1.98], "C2–Ti(s)": [2.58], "Cl5–Al(s)": [2.43], "Cl6–Al(s)": [2.43]}, "own_bonds_Å": {"C2–H3": 1.1, "C2–H4": 1.13, "Ti1–Cl5": 2.42, "Ti1–Cl6": 2.39, "Ti1–Cl7": 2.26}, "bader_charge_e": "not given, as its basins were doubtful", "work_function_eV": {"clean": 4.3, "with_it": 4.64}, "d_band_centre_of_the_bonded_atoms_when_clean_eV": 1.23, "largest_move_of_a_slab_atom_Å": 0.28, "wavenumbers_cm-1": "27i 43 62 66 83 118 136 153 164 180 268 301 365 458 473 511 523 712 1340 2610 2976", "structure_Å": "Ti1 0.00 0.00 1.54; C2 3.90 -1.72 0.99; H3 3.74 -1.90 2.07; H4 4.00 -0.59 0.95; Cl5 2.02 1.00 2.44; Cl6 0.13 -2.20 2.45; Cl7 -1.61 0.91 2.84; Ti(s) -1.54 -0.32 -1.27; Al(s) 1.15 -0.34 -1.16; Al(s) -0.23 1.97 -0.18; Al(s) 2.42 1.75 0.18; Al(s) -0.22 -2.52 0.07; Ti(s) 3.86 -0.36 -1.20; Al(s) 2.42 -2.59 0.00; Al(s) 5.38 -2.66 0.12"}}, "doubts": ["Some of these results are doubtful; see the notes after them."], "notes_on_the_results": {"doubts": ["TiCl3* has a moment in r²SCAN+rVV10 that differs from rev-vdW-DF2's by over 2 μB, so that energy may include the slab's own magnetism."]}, "run_times": ["a search for a fragment's poses with the learned potential PET-MAD (91 atoms): 469 s on 16 vCPUs (AMD EPYC).", "a search for a step's saddles with the learned potential PET-MAD (91 atoms): 1,139 s on 16 vCPUs (Intel Xeon).", "rev-vdW-DF2 search for a saddle and its ends in our DFT code, with the learned potential PET-MAD choosing the steps, 3 runs (91 atoms): 392 to 2,038 s each on 16 vCPUs (AMD EPYC).", "rev-vdW-DF2 relaxation of a slab in our DFT code (84 atoms): 22 s on 16 vCPUs (AMD EPYC).", "rev-vdW-DF2 single point on a slab in our DFT code, with a search for lower electronic states, 3 runs (84 to 91 atoms): 16 to 228 s each on 16 vCPUs (AMD EPYC).", "r²SCAN+rVV10 single point on a slab in our DFT code, with a search for lower electronic states, 2 runs (84 to 91 atoms): 87 to 123 s each on 16 vCPUs (AMD EPYC).", "optB88-vdW single point on a slab in our DFT code, with a search for lower electronic states, 2 runs (84 to 91 atoms): 23 to 162 s each on 16 vCPUs (AMD EPYC, Intel Xeon).", "RPBE single point on a slab in our DFT code, with a search for lower electronic states, 2 runs (84 to 91 atoms): 21 to 40 s each on 16 vCPUs (AMD EPYC).", "searches for saddles and their ends with a learned potential, and not DFT (91 atoms): 37 s on one shared H100.", "rev-vdW-DF2 relaxation of a held top in our DFT code, with the learned potential PET-MAD choosing the steps (91 atoms): 43 s on 16 vCPUs (AMD EPYC).", "rev-vdW-DF2 force constants of an adsorbate by finite differences in our DFT code, 2 runs (91 atoms): 216 to 303 s each on 16 vCPUs (AMD EPYC)."]}